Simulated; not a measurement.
{"formula": "Sc4Te5Se", "space_group": "C2/m", "property": "electric field gradients and quadrupole couplings", "method": {"name": "r²SCAN+rVV10", "program": "dft", "known_error": "In our tests on 74 crystals, 83 quadrupole couplings of various elements lay typically 10% from the measured ones, and within 25% four times in five, though small ones can be far off."}, "notes": ["The gradients are for atoms at rest. Vzz is the tensor's principal value of largest size. A coupling is the size of eQVzz/h, for the isotope's tabulated quadrupole moment Q (Stone, IAEA, INDC(NDS)-0833, 2021). A site's number counts its element's sites in the structure's order.", "Spin–orbit coupling is left out, which can move the gradients at and beside Te. In our tests it moved some heavy elements' by next to nothing, and Bi's in Bi₂Se₃ by over half.", "At Te1, Te2, Te3 and Se, a coarser mesh of k-points may change the gradient by up to a quarter, or by 0.04 × 10²¹ V/m² where it is small."], "structure": {"cell": {"a": 17.683, "b": 4.023, "c": 8.208, "beta": 102.94}, "sites": [["Sc", "4i", 0.1662, 0, 0.5882], ["Sc", "4i", 0.4974, 0, 0.2512], ["Te", "2a", 0, 0, 0], ["Te", "4i", 0.335, 0, 0.6698], ["Te", "4i", 0.3349, 0, 0.1662], ["Se", "2c", 0, 0, 0.5]], "relaxed_in": "r²SCAN+rVV10", "starting_structure": "a calculated one from the Alexandria database"}, "values": {"sites": {"Sc1": {"Vzz_1e21_V_per_m2": 3.8, "asymmetry": 0.25, "Vzz_axis": "along its bonds to Se and Te", "isotope": "45Sc", "quadrupole_coupling_size_MHz": 20.2, "highest_NQR_line_MHz": 4.3}, "Sc2": {"Vzz_1e21_V_per_m2": -3.79, "asymmetry": 0.01, "Vzz_axis": "towards a neighbouring Te", "isotope": "45Sc", "quadrupole_coupling_size_MHz": 20.1, "highest_NQR_line_MHz": 4.31}, "Te1": {"Vzz_1e21_V_per_m2": -17.3, "asymmetry": 0.13}, "Te2": {"Vzz_1e21_V_per_m2": 5.57, "asymmetry": 0.52}, "Te3": {"Vzz_1e21_V_per_m2": -2.41, "asymmetry": 0.53}, "Se": {"Vzz_1e21_V_per_m2": -3.46, "asymmetry": 0.02}}}, "ground_state": {"method": "r²SCAN+rVV10", "program": "dft", "energy_above_hull_meV_per_atom": 90, "magnetic_order": "none"}, "run_times": {"this_property": ["r²SCAN+rVV10 single point with electric field gradients, 2 runs (10 atoms): 23 s (756 k-points) and 41 s (1,440 k-points) on 16 vCPUs (AMD EPYC)."]}}